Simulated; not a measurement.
{"formula": "Sb8Te9", "space_group": "R-3m", "property": "plasma frequency and Fermi velocity", "method": {"name": "r²SCAN+rVV10", "program": "The DFT code and BoltzTraP2 26.3.1", "known_error": "In our tests on 28 metals, its plasma frequencies missed the measured ones by 13% in the median and were mostly too high, most of all in the magnets Fe and FeSn, at 1.7 and 2.6 times the measured."}, "caution": "Some of these results are doubtful; see the notes after them.", "values": {"plasma_frequency_eV": null, "rms_fermi_velocity_1e5_m_per_s": null, "resistivity_times_mean_free_path_1e-16_ohm_m2": null}, "structure": {"cell": {"a": 4.294, "c": 103.923}, "sites": [["Sb", "6c", 0, 0, 0.1179], ["Sb", "6c", 0, 0, 0.174], ["Sb", "6c", 0, 0, 0.3523], ["Sb", "6c", 0, 0, 0.4133], ["Te", "3a", 0, 0, 0], ["Te", "6c", 0, 0, 0.0637], ["Te", "6c", 0, 0, 0.2344], ["Te", "6c", 0, 0, 0.2981], ["Te", "6c", 0, 0, 0.4676]], "relaxed_in": "r²SCAN+rVV10", "starting_structure": "a measured one from the Crystallography Open Database"}, "ground_state": {"method": "r²SCAN+rVV10", "program": "dft", "energy_above_hull_meV_per_atom": 0, "magnetic_order": "none"}, "notes_on_the_results": {"notes": ["BoltzTraP2 interpolated the bands from 840 irreducible k-points. The sums over the Fermi surface are at 300 K, without spin–orbit coupling. The plasma frequency is Drude's, unscreened. All electrons are taken to have one mean free path λ, which isn't calculated. Correlations that make electrons heavier are left out. The figures below failed a check, so they are only a guide, and aren't given as values.", "The plasma frequency is 0.20 eV in the ab plane and 0.12 along c, with a root mean square of 0.18. The root-mean-square velocity is 2.15 × 10⁵ m/s.", "The resistivity times λ is 3000 × 10⁻¹⁶ Ω m² in the ab plane and 7100 along c, with a harmonic mean of 3700. A product of over 999 isn't given as a value, since it is only rough, and the k-mesh's noise can make it far too low.", "With under 0.02 states per eV and atom at the Fermi level the sums are unsure, since the k-meshes may miss or misjudge such small pockets of carriers. The valence and conduction bands overlap by next to nothing, if at all, so the number of carriers depends strongly on the temperature.", "These figures aren't settled: between the two densest k-meshes that were used, the lowest, the middle and the highest plasma frequency differ by 0.04, 0.04 and 0.04 eV, and their root mean square by 12%.", "These figures fail our check of the slopes at some points, where the interpolated ones are about 26% too shallow.", "The remaining notes are on the crystal's structure and ground state.", "The ground state's bands, in r²SCAN+rVV10, touch or overlap only slightly, and that functional can close a real gap.", "Spin–orbit coupling takes the ground state's density of states at the Fermi level from 0.01 to 0.03 per eV per atom."]}, "run_times": {"this_property": ["r²SCAN+rVV10 single point with band energies, 9 runs (17 atoms, 49 k-points): from 17 s (bands at 21 k-points) to 3.8 min (bands at 840 k-points) on 16 vCPUs, summing to 14 min.", "BoltzTraP2, band interpolation and Boltzmann transport, 5 runs (17 atoms, 10 bands): from 2 s (21 irreducible k-points) to 6 s (840 irreducible k-points) on 4 vCPUs (Intel Xeon), summing to 14 s.", "Together these used 3.8 vCPU-hours."]}}